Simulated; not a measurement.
{"formula": "Mg2Zn3Ga3", "space_group": "Pmmm", "property": "electric field gradients and quadrupole couplings", "method": {"name": "r²SCAN", "program": "dft", "known_error": "In our tests on 74 crystals, 83 quadrupole couplings of various elements lay typically 10% from the measured ones, and within 25% four times in five, though small ones can be far off."}, "notes": ["The gradients are for atoms at rest. Vzz is the tensor's principal value of largest size. A coupling is the size of eQVzz/h, for the isotope's tabulated quadrupole moment Q (Stone, IAEA, INDC(NDS)-0833, 2021). A site's number counts its element's sites in the structure's order."], "caution": "Some of these results are doubtful; see the notes after them.", "values": {"sites": {"Mg": {"Vzz_1e21_V_per_m2": 0.02}, "Zn1": {"Vzz_1e21_V_per_m2": null}, "Zn2": {"Vzz_1e21_V_per_m2": null}, "Zn3": {"Vzz_1e21_V_per_m2": null}, "Ga1": {"Vzz_1e21_V_per_m2": 2.5, "asymmetry": 0.79, "Vzz_axis": "along b", "isotope": "69Ga", "quadrupole_coupling_size_MHz": 10.3, "highest_NQR_line_MHz": 5.68}, "Ga2": {"Vzz_1e21_V_per_m2": 2.72, "asymmetry": 0.08, "Vzz_axis": "along c", "isotope": "69Ga", "quadrupole_coupling_size_MHz": 11.2, "highest_NQR_line_MHz": 5.62}}}, "structure": {"cell": {"a": 4.037, "b": 4.038, "c": 8.135}, "sites": [["Mg", "2q", 0, 0, 0.2479], ["Zn", "1b", 0.5, 0, 0], ["Zn", "1e", 0, 0.5, 0], ["Zn", "1g", 0, 0.5, 0.5], ["Ga", "1d", 0.5, 0, 0.5], ["Ga", "2t", 0.5, 0.5, 0.2394]], "relaxed_in": "r²SCAN", "starting_structure": "a calculated one from the Alexandria database"}, "ground_state": {"method": "r²SCAN", "program": "dft", "energy_above_hull_meV_per_atom": 80, "magnetic_order": "none"}, "notes_on_the_results": {"notes": ["In 10²¹ V/m², Vzz comes out as −0.35 (asymmetry 0.36) at Zn1, −0.2 (asymmetry 0.66) at Zn2 and −0.39 (asymmetry 0.37) at Zn3. That isn't given as a value, since it changes much with the k-points.", "At Ga1, a coarser mesh of k-points changes the gradient by 11%.", "At Ga2, a coarser mesh of k-points changes the gradient by 8%.", "By Löwdin's projections, Ga1's p orbital along the axis of Vzz holds 0.78 electrons, and the two across it 0.96 each on average; Ga2's p orbital along the axis of Vzz holds 0.93 electrons, and the two across it 1.06 each on average. These counts move charge from anions to cations, so they compare only between sites with like neighbours, and to about 0.03 electron. In our tests an imbalance of under 0.2 electron followed the gradient poorly.", "At Mg, a coarser mesh of k-points may change the gradient by up to a quarter, or by 0.04 × 10²¹ V/m² where it is small.", "At Mg the asymmetry comes out as 0.16, and 25Mg's coupling and highest NQR line as 0.089 and 0.026 MHz. Only Vzz is given as a value, and it shows only that the gradient is near zero, since in a metal so small a one may be mostly the k-mesh's noise."]}, "run_times": {"this_property": ["r²SCAN single point with electric field gradients, 2 runs (8 atoms): 12 s (1,452 k-points) and 19 s (2,940 k-points) on 16 vCPUs (AMD EPYC).", "r²SCAN single point (8 atoms, 648 k-points): 23 s on 4 vCPUs (AMD EPYC).", "Together these used 9.8 vCPU-minutes."]}}